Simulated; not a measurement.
{"formula": "EuSi7N10", "space_group": "Pc", "property": "magnetic ordering temperature, exchange couplings and magnons", "method": {"name": "r²SCAN+U (U = 5.4 eV on Eu) linear response, with a classical Monte Carlo", "program": "The DFT code and UppASD 6.0.2", "known_error": "It gave 0.5 to 2.9 times the measured one, and came within a quarter for none."}, "notes": ["These values belong to the calculated collinear order, which may well not be the real one, and another order would have others.", "The spins are turned slightly, with all the electrons free to relax, and the energy is mapped on E = −Σ J e·e over pairs of unit vectors, so a positive J favours parallel spins.", "The Curie–Weiss temperature is much rougher than an ordering temperature, and can have the wrong sign where couplings compete.", "A coupling's neighbours are the number of such pairs that an atom of its first site has, on average.", "With the same couplings, quantum spins S would have mean-field and Curie–Weiss temperatures (S + 1)/S times as large as these classical ones.", "The model leaves out the spins' dipolar energy, which matters where they order at a few kelvin.", "With a U the couplings and magnons may still be too strong. Classical spins order too low, which can hide that in the temperature.", "The remaining notes are on the crystal's structure and ground state.", "r²SCAN can make the volume of a compound of divalent Eu 5% too small.", "r²SCAN puts europium's filled 4f states too high, so the real gap may be much wider than r²SCAN's.", "r²SCAN can choose the wrong magnetic order, or give one to a crystal that really has none."], "caution": "The crystal's structure or ground state is in some doubt; see the notes after the results.", "structure": {"cell": {"a": 6.826, "b": 6.737, "c": 9.61, "beta": 106.05}, "sites": [["Eu", "2a", 0.015, 0.0415, 0.0145], ["Si", "2a", 0.1053, 0.3758, 0.3583], ["Si", "2a", 0.2896, 0.3659, 0.6754], ["Si", "2a", 0.4163, 0.0253, 0.3406], ["Si", "2a", 0.4707, 0.3707, 0.9803], ["Si", "2a", 0.6017, 0.0262, 0.6521], ["Si", "2a", 0.6586, 0.3802, 0.2843], ["Si", "2a", 0.8456, 0.3957, 0.5941], ["N", "2a", 0.0677, 0.3799, 0.535], ["N", "2a", 0.2069, 0.1552, 0.3364], ["N", "2a", 0.2514, 0.417, 0.8434], ["N", "2a", 0.3867, 0.132, 0.6911], ["N", "2a", 0.4565, 0.4616, 0.1442], ["N", "2a", 0.5076, 0.1177, 0.9963], ["N", "2a", 0.6359, 0.1297, 0.3037], ["N", "2a", 0.668, 0.4984, 0.4435], ["N", "2a", 0.7987, 0.166, 0.645], ["N", "2a", 0.8759, 0.4222, 0.2293]], "relaxed_in": "r²SCAN", "starting_structure": "a calculated one from the Open Quantum Materials Database"}, "values": {"curie_temperature_K": 0.44, "mean_field_temperature_K": 0.61, "curie_weiss_temperature_K": 0.61, "model_keeps_the_order": true, "magnon_bandwidth_meV": 0.089, "spin_wave_stiffness_meV_Å2": 0.27, "exchange_stiffness_pJ_per_m": 0.0, "mean_spins_with_what_they_induce_μB": {"Eu": 7.0}, "chief_couplings": [{"pair": "Eu–Eu", "distance_Å": 4.84, "neighbours": 2, "J_meV": 0.03}, {"pair": "Eu–Eu", "distance_Å": 6.74, "neighbours": 2, "J_meV": 0.03}, {"pair": "Eu–Eu", "distance_Å": 6.83, "neighbours": 2, "J_meV": 0.02}]}, "ground_state": {"method": "r²SCAN", "program": "dft", "energy_above_hull_meV_per_atom": 27, "magnetic_order": "ferromagnetic", "kind_of_order_is_decided_in_this_method": false}, "notes_on_the_results": {"notes": ["Europium's couplings are weak, so they can be sensitive to the PAW data, to the U, and to the orbitals on which that acts, which here are orthogonalised pseudo-atomic ones.", "In this calculation it is an insulator.", "All of one atom's couplings add up to: Eu +0.16 meV. The model fades them out between 7 and 14 Å, and each sum is of the faded ones, though the chief couplings are given whole.", "In the model this order is stable against every small turn, so no spiral, canting or other order lies lower.", "The magnons are from linear spin-wave theory without anisotropy. Their stiffness is the geometric mean of three principal values that run from 0.17 to 0.36 meV Å².", "The response is on a k-mesh of 48 points, with a smearing of 0.05 eV.", "The remaining notes are on the crystal's structure and ground state.", "The magnetic order is undecided, since the lowest states are too close to rank with confidence.", "The gap depends on the order: in r²SCAN and on the same k-points, another state, with opposed spins and no net moment, has a gap that is 0.12 eV wider."]}, "run_times": {"this_property": ["r²SCAN+U single point (36 atoms, 36 k-points, spin-polarised, light settings): 21 s on 16 vCPUs (Intel Xeon).", "r²SCAN+U single point with exchange couplings (36 atoms, 48 k-points, spin-polarised): 10 min on 16 vCPUs (Intel Xeon).", "UppASD, classical Heisenberg Monte Carlo temperature scan with the model's ground state and spin waves (2 spins and 48 couplings per cell, supercells of some thousands of spins): 79 s on 2 vCPUs (AMD EPYC).", "Together these used 2.8 vCPU-hours."]}}